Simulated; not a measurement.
{"formula": "LiMo2SbO8", "space_group": "C2/c", "property": "surface energy and band edges", "of": {"face": "(2 0 -1)", "terminations": ["O, with half a plane of Sb at 0.14 Å and 2 O at 0.75 Å beneath it as cut", "O, with half a plane of Sb at 0.14 Å and 2 O at 0.74 Å beneath it as cut"]}, "method": {"name": "r²SCAN on a slab, with HSE06 for the band edges that are marked so", "program": "dft", "known_error": "In our tests on ten faces, ionisation energies were on average 0.4 eV off in HSE06 and 0.8 in r²SCAN, and up to 1.1 and 1.7 too low (MgO), and seven faces' affinities 0.3 and 0.4 eV off on average, and up to 0.9 and 1.2; the surface energy is untested."}, "notes": ["The cut isn't flat, but goes round some atoms.", "The slab's two sides differ, so its energy and stress are their means, and any pair of numbers is in the order of the terminations.", "The slab is bare and stoichiometric. A learned potential (PET-OMat) chose its cut and starting positions, from which r²SCAN relaxed it, with its middle held. A reconstruction may have been missed.", "The values leave out spin–orbit coupling.", "The remaining notes are on the crystal's structure and ground state.", "The gap in r²SCAN is typically 20 to 30% too narrow, by our tests."], "caution": "Some of these results are doubtful; see the notes after them.", "values": {"mean_surface_energy_J_per_m2": 0.39, "ionisation_energy_eV": [7.14, 7.13], "electron_affinity_eV": [5.05, 5.04], "ionisation_energy_hse06_eV": [7.58, 7.57], "electron_affinity_hse06_eV": [4.78, 4.78], "mean_tensile_surface_stress_averaged_over_directions_N_per_m": -1.1, "outer_atoms_move_out_from_slab_middle_A": [{"O": {"least": -0.02, "greatest": 0.11}}, {"O": {"least": -0.02, "greatest": 0.12}}]}, "structure": {"cell": {"a": 21.672, "b": 4.943, "c": 5.56, "beta": 100.37}, "sites": [["Li", "4c", 0.25, 0.25, 0], ["Mo", "8f", 0.1387, 0.2481, 0.2825], ["Sb", "4e", 0, 0.69, 0.25], ["O", "8f", 0.0526, 0.4097, 0.1175], ["O", "8f", 0.1048, 0.0454, 0.487], ["O", "8f", 0.1612, 0.4542, 0.9551], ["O", "8f", 0.2102, 0.0931, 0.2811]], "relaxed_in": "r²SCAN", "starting_structure": "a calculated one from the Materials Project", "slab": {"atoms": 144, "thickness_A": 15.8, "surface_cell": {"a": 9.89, "b": 11.52, "gamma": 77.6}}}, "ground_state": {"method": "r²SCAN", "program": "dft", "energy_above_hull_meV_per_atom": 6, "magnetic_order": "none"}, "notes_on_the_results": {"notes": ["Relaxing moves Sb atoms by up to 1.4 Å, so the values are of a face that has rearranged, and may no longer end as it was cut.", "The surface stress isn't converged with thickness: a thinner slab gives -0.8 N/m.", "The cut breaks 7.2 Mo–O (2.22 Å), 3.6 Li–O (2.07 Å) and 3.6 Sb–O (2.02 to 2.21 Å) bonds per nm², for the two new faces together."]}, "run_times": {"this_property": ["The learned potential PET-OMat, first guess at the structure, which DFT may not use (24 atoms): 14 s on 4 vCPUs (AMD EPYC).", "The learned potential PET-OMat, screening and relaxations of candidate slabs, 4 runs: from 5.0 min (at most 128 atoms, 1 face) to 18 min (at most 128 atoms, 16 faces) on 16 vCPUs, summing to 34 min.", "r²SCAN relaxation in a fixed cell, 6 runs (4 k-points, cell with vacuum): from 31 s (96 atoms, 8 steps) to 4.1 min (144 atoms, 8 steps) on 16 vCPUs, summing to 11 min.", "r²SCAN single point, 12 runs: from 7 s (48 atoms, 30 k-points) to 2.0 min (144 atoms, 6 k-points, cell with vacuum) on 16 vCPUs, summing to 10 min.", "r²SCAN single point (24 atoms, 45 k-points): 18 s on 4 vCPUs (Intel Xeon).", "r²SCAN single point with band energies, 3 runs (144 atoms, cell with vacuum): from 73 s (5 k-points, bands at 13 k-points) to 2.7 min (6 k-points, bands at 14 k-points) on 16 vCPUs (AMD EPYC), summing to 5.7 min.", "r²SCAN single point with band energies, 2 runs (24 atoms, bands at 1 k-point): 13 s (25 k-points) and 15 s (36 k-points) on 4 vCPUs (Intel Xeon).", "HSE06 single point with band energies (24 atoms, 36 k-points, bands at 3 k-points): 62 s on 16 vCPUs (Intel Xeon).", "HSE06 single point, 3 runs (96 atoms, cell with vacuum): from 2.4 min (3 k-points) to 2.9 min (4 k-points) on 16 vCPUs (AMD EPYC), summing to 7.9 min.", "Together these used 19 vCPU-hours.", "These runs were for 3 cuts of its faces together."]}}